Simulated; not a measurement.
{"series": "H at one Si vacancy (at Si112, a vacancy of Si) in a stack of Si₃N₄ on Si(001), by the number of passivating atoms", "what_changes": "the number of passivating atoms", "about": "These values are gathered from the members' own records, and the series may have further members that aren't given here. A pair of members is compared in the methods that have both. The methods disagree on it if two put it in opposite orders, each by more than any stated margin, and it's otherwise too close to tell if one is within that margin. Signs are counted likewise. A percentage is null where the mean size is within the margin. Agreement between methods doesn't show that they're right.", "quantities": [{"quantity": "the binding energy against the free atoms or radicals, in eV, with the Fermi level at mid-gap in Si", "methods_and_checks": ["Plane-wave PAW DFT, with waves that fade out about a cutoff of 510 eV and end at 561, the one k-point (¼, ¼, ¼) and 0.01 eV of Gaussian smearing. The meta-GGA r²SCAN and the screened hybrid HSE06 each relaxed all the atoms, at a fixed lattice. The learned potential PET-MAD proposed the forms. Each defect is in its lowest held charge, and a group such as OH is whole unless a note says otherwise. A layer's band edges are calculated apart, in the same functional on a k-mesh, and lined up by the potential at its inner atoms. They are the bulk material's, and lack a thin layer's confinement, though a monolayer's are those of the lone sheet. A crystal's have r²SCAN's shift from spin–orbit coupling, which nothing else has, and a glass's lie in the tails of its bands. Against 10 measured activation energies of H₂'s reaction with dangling bonds and of the H's loss, with zero-point terms, HSE06 was 0.35 eV off on average (16% of their size). That missed our marks, but beat predicting no change between like cases. The others' mean misses were: HISS 0.36 eV (17%), r²SCAN 0.39 eV (18%). At the Si and Ge of a channel, its barriers counted from H₂ in the gas were on average 0.33 eV too low (21%), and its energies to free an H atom 0.48 eV too high (18%). Some of the measured barriers count from H₂ dissolved in the oxide, which could move that first error by 0.1 eV (6%) either way. Those are all in Si, SiGe, SiC or SiO₂, and no other material's, passivant's or step's energy was checked. r²SCAN's anharmonic X–H stretches were on average 2.6% from 12 measured ones, some of them on free surfaces. That failed our check, as it did no better between like cases than predicting no change. Against 10 measured levels of dangling bonds at Si and SiC under SiO₂, HSE06 was 0.58 eV off on average (28% of the gap). That failed our check, as it did no better between like cases than predicting no change. On Si its +1/0 levels were on average 0.31 eV too low (28%), and its 0/−1 levels 0.13 eV too high (12%). On SiC those of a C adatom over a second-layer C, which may not be the measured centre, were 2.01 eV too high (62%). Against 46 measured levels of main-group defects in bulk crystals, placed in the middle of such stacks' channels, HSE06 gave a value for 43, and was 0.13 eV off on average (7% of the gap). That missed our marks, but beat predicting no change between like cases. Against 24 measured levels of transition metals placed likewise, HSE06 was 0.18 eV off on average (13% of the gap). That passed our check. Against 9 measured levels in insulators, which are less surely assigned, HSE06 gave a value for 7, and was 0.54 eV off on average (8% of the insulator's calculated gap), mostly too low. That missed our marks, but beat predicting no change between like cases. Against 36 measured valence offsets at insulators, HSE06 was 0.73 eV off on average (36% of their size), mostly too low. That missed our marks, but beat predicting no change between like cases. HSE06's isotropic hyperfine couplings were a median of 22% from 9 measured ones. That missed our marks, but beat predicting no change between like cases. For Si₃N₄ on Si(001), the HSE06 barrier for holes from Si into amorphous Si₃N₄, as a mean over its interfaces, is 0.43 eV (23%) under the median of 5 laboratories' measurements. For Si₃N₄ on Si(001), the HSE06 barrier for electrons from the valence edge of Si into amorphous Si₃N₄, as a mean over its interfaces, is 0.20 eV (6%) under one laboratory's measurement. At the nitride's K centre (a dangling bond on Si with three N behind it), HSE06 had the neutral's spin on that Si, as measured, at 6 of 6 sites, and the measured negative U at 2 of 6 sites (with no value at 1). The mean of its two levels was 1.22 eV too low (27% of the gap). This is no independent check. "], "members": [{"member": "H", "note": "At mid-gap HSE06 has the charge 0 when bare, and +1 with the passivant. In HSE06's charge 0 the passivant has left the defect's own atoms, and bonds to N228. Bare: In HSE06's charge +2 and +1 a neighbouring Si has moved into the vacant site and left its own, which makes another defect. So a level between such a charge and another joins two different defects. Bare: In HSE06's charge 0 and −1 a neighbouring N has moved into the vacant site and left its own, which makes another defect. So a level between such a charge and another joins two different defects. Bare: In HSE06 these atoms have left their sites in the clean stack, by up to 3.7 Å: in charge +2 and +1, N219; in charge 0 and −1, Si110 and N219; in charge −2, Si110 and N225. The energies and levels of such a charge include that rearrangement. Bare: In HSE06's charge 0 and −1 the defect's rebonding has left Si101 short of a bond, about 5 Å away and 2.3 Å into the Si from interface 1, Si(001) under Si₃N₄. A carrier on such an atom counts as staying at the defect, but the place given and the model of the images don't follow it there. With the passivant: In HSE06's charge +1 a neighbouring Si has moved into the vacant site and left its own, which makes another defect. So a level between such a charge and another joins two different defects. With the passivant: In HSE06's charge 0 a neighbouring N has moved into the vacant site and left its own, which makes another defect. So a level between such a charge and another joins two different defects. With the passivant: In HSE06 these atoms have left their sites in the clean stack, by up to 4.1 Å: in charge +1, Si110, N219 and N225; in charge 0, Si110 and N219; in charge −1, Si110 and N225. The energies and levels of such a charge include that rearrangement. With the passivant: In HSE06's charge +1 the defect's rebonding has left Si101 short of a bond, about 5 Å away and 2.6 Å into the Si from interface 1, Si(001) under Si₃N₄. A carrier on such an atom counts as staying at the defect, but the place given and the model of the images don't follow it there. ", "HSE06": 3.62, "HISS": 3.86, "r²SCAN": 3.59}, {"member": "2 H", "note": "In HSE06's charge +2 the passivant has left the defect's own atoms, and bonds to N228 and N238. Bare: In HSE06's charge +2 and +1 a neighbouring Si has moved into the vacant site and left its own, which makes another defect. So a level between such a charge and another joins two different defects. Bare: In HSE06's charge 0, −1 and −2 a neighbouring N has moved into the vacant site and left its own, which makes another defect. So a level between such a charge and another joins two different defects. Bare: In HSE06 these atoms have left their sites in the clean stack, by up to 3.8 Å: in charge +2 and +1, N219; in charge 0, −1 and −2, Si110 and N219. The energies and levels of such a charge include that rearrangement. Bare: In HSE06's charge 0, −1 and −2 the defect's rebonding has left Si101 short of a bond, about 5 Å away and 2.3 Å into the Si from interface 1, Si(001) under Si₃N₄. A carrier on such an atom counts as staying at the defect, but the place given and the model of the images don't follow it there. With the passivant: In HSE06's charge +2, +1 and 0 a neighbouring N has moved into the vacant site and left its own, which makes another defect. So a level between such a charge and another joins two different defects. With the passivant: In HSE06 these atoms have left their sites in the clean stack, by up to 3.7 Å: in charge +2, +1 and 0, Si110 and N219. The energies and levels of such a charge include that rearrangement. ", "HSE06": 6.6, "HISS": 6.92, "r²SCAN": 6.72}, {"member": "3 H", "note": "Bare: In HSE06's charge +2 and +1 a neighbouring Si has moved into the vacant site and left its own, which makes another defect. So a level between such a charge and another joins two different defects. Bare: In HSE06's charge 0, −1 and −2 a neighbouring N has moved into the vacant site and left its own, which makes another defect. So a level between such a charge and another joins two different defects. Bare: In HSE06 these atoms have left their sites in the clean stack, by up to 3.8 Å: in charge +2 and +1, N219; in charge 0, −1 and −2, Si110 and N219. The energies and levels of such a charge include that rearrangement. Bare: In HSE06's charge 0, −1 and −2 the defect's rebonding has left Si101 short of a bond, about 5 Å away and 2.3 Å into the Si from interface 1, Si(001) under Si₃N₄. A carrier on such an atom counts as staying at the defect, but the place given and the model of the images don't follow it there. With the passivant: In r²SCAN charge +1 lies 1.51 eV lower, by its relaxation alone, once the defect has moved to a site nearby, which isn't counted here. With the passivant: In HSE06's charge +2 a neighbouring N has moved into the vacant site and left its own, which makes another defect. So a level between such a charge and another joins two different defects. With the passivant: In HSE06 these atoms have left their sites in the clean stack, by up to 3.7 Å: in charge +2, Si110 and N219; in charge +1, Si110 and N225. The energies and levels of such a charge include that rearrangement. With the passivant: In charge +1 the atoms ended in different forms in HSE06 and r²SCAN, so part of their difference is one of structure. ", "HSE06": 7.16, "HISS": 7.56, "r²SCAN": 7.22}, {"member": "4 H", "note": "Bare: In HSE06's charge +2 and +1 a neighbouring Si has moved into the vacant site and left its own, which makes another defect. So a level between such a charge and another joins two different defects. Bare: In HSE06's charge 0, −1 and −2 a neighbouring N has moved into the vacant site and left its own, which makes another defect. So a level between such a charge and another joins two different defects. Bare: In HSE06 these atoms have left their sites in the clean stack, by up to 3.8 Å: in charge +2 and +1, N219; in charge 0, −1 and −2, Si110 and N219. The energies and levels of such a charge include that rearrangement. Bare: In HSE06's charge 0, −1 and −2 the defect's rebonding has left Si101 short of a bond, about 5 Å away and 2.3 Å into the Si from interface 1, Si(001) under Si₃N₄. A carrier on such an atom counts as staying at the defect, but the place given and the model of the images don't follow it there. With the passivant: In HSE06's charge +2 a neighbouring N has moved into the vacant site and left its own, which makes another defect. So a level between such a charge and another joins two different defects. With the passivant: In HSE06 these atoms have left their sites in the clean stack, by up to 3.7 Å: in charge +2, Si110. The energies and levels of such a charge include that rearrangement. ", "HSE06": 10.24, "HISS": 10.71, "r²SCAN": 10.3}], "agreement": {"margin": 0.05, "all methods": {"on_each_member's_sign": {"agree": 4, "disagree": 0}, "on_each_pair's_order": {"agree": 6, "disagree": 0}}, "HISS against HSE06": {"on_each_member's_sign": {"agree": 4, "disagree": 0}, "on_each_pair's_order": {"agree": 6, "disagree": 0}, "mean_difference": 0.358, "mean_absolute_difference_as_percent_of_the_mean_size": 5.2, "mean_absolute_difference_in_changes_between_members_as_percent_of_their_mean_size": 3.8}, "r²SCAN against HSE06": {"on_each_member's_sign": {"agree": 4, "disagree": 0}, "on_each_pair's_order": {"agree": 6, "disagree": 0}, "mean_difference": 0.0525, "mean_absolute_difference_as_percent_of_the_mean_size": 1.0, "mean_absolute_difference_in_changes_between_members_as_percent_of_their_mean_size": 2.2}}}, {"quantity": "the energy that passivation takes up, in eV, with atoms exchanged with their elements and the Fermi level at mid-gap in Si", "methods_and_checks": ["Plane-wave PAW DFT, with waves that fade out about a cutoff of 510 eV and end at 561, the one k-point (¼, ¼, ¼) and 0.01 eV of Gaussian smearing. The meta-GGA r²SCAN and the screened hybrid HSE06 each relaxed all the atoms, at a fixed lattice. The learned potential PET-MAD proposed the forms. Each defect is in its lowest held charge, and a group such as OH is whole unless a note says otherwise. A layer's band edges are calculated apart, in the same functional on a k-mesh, and lined up by the potential at its inner atoms. They are the bulk material's, and lack a thin layer's confinement, though a monolayer's are those of the lone sheet. A crystal's have r²SCAN's shift from spin–orbit coupling, which nothing else has, and a glass's lie in the tails of its bands. Against 10 measured activation energies of H₂'s reaction with dangling bonds and of the H's loss, with zero-point terms, HSE06 was 0.35 eV off on average (16% of their size). That missed our marks, but beat predicting no change between like cases. The others' mean misses were: HISS 0.36 eV (17%), r²SCAN 0.39 eV (18%). At the Si and Ge of a channel, its barriers counted from H₂ in the gas were on average 0.33 eV too low (21%), and its energies to free an H atom 0.48 eV too high (18%). Some of the measured barriers count from H₂ dissolved in the oxide, which could move that first error by 0.1 eV (6%) either way. Those are all in Si, SiGe, SiC or SiO₂, and no other material's, passivant's or step's energy was checked. r²SCAN's anharmonic X–H stretches were on average 2.6% from 12 measured ones, some of them on free surfaces. That failed our check, as it did no better between like cases than predicting no change. Against 10 measured levels of dangling bonds at Si and SiC under SiO₂, HSE06 was 0.58 eV off on average (28% of the gap). That failed our check, as it did no better between like cases than predicting no change. On Si its +1/0 levels were on average 0.31 eV too low (28%), and its 0/−1 levels 0.13 eV too high (12%). On SiC those of a C adatom over a second-layer C, which may not be the measured centre, were 2.01 eV too high (62%). Against 46 measured levels of main-group defects in bulk crystals, placed in the middle of such stacks' channels, HSE06 gave a value for 43, and was 0.13 eV off on average (7% of the gap). That missed our marks, but beat predicting no change between like cases. Against 24 measured levels of transition metals placed likewise, HSE06 was 0.18 eV off on average (13% of the gap). That passed our check. Against 9 measured levels in insulators, which are less surely assigned, HSE06 gave a value for 7, and was 0.54 eV off on average (8% of the insulator's calculated gap), mostly too low. That missed our marks, but beat predicting no change between like cases. Against 36 measured valence offsets at insulators, HSE06 was 0.73 eV off on average (36% of their size), mostly too low. That missed our marks, but beat predicting no change between like cases. HSE06's isotropic hyperfine couplings were a median of 22% from 9 measured ones. That missed our marks, but beat predicting no change between like cases. For Si₃N₄ on Si(001), the HSE06 barrier for holes from Si into amorphous Si₃N₄, as a mean over its interfaces, is 0.43 eV (23%) under the median of 5 laboratories' measurements. For Si₃N₄ on Si(001), the HSE06 barrier for electrons from the valence edge of Si into amorphous Si₃N₄, as a mean over its interfaces, is 0.20 eV (6%) under one laboratory's measurement. At the nitride's K centre (a dangling bond on Si with three N behind it), HSE06 had the neutral's spin on that Si, as measured, at 6 of 6 sites, and the measured negative U at 2 of 6 sites (with no value at 1). The mean of its two levels was 1.22 eV too low (27% of the gap). This is no independent check. "], "members": [{"member": "H", "note": "At mid-gap HSE06 has the charge 0 when bare, and +1 with the passivant. In HSE06's charge 0 the passivant has left the defect's own atoms, and bonds to N228. Bare: In HSE06's charge +2 and +1 a neighbouring Si has moved into the vacant site and left its own, which makes another defect. So a level between such a charge and another joins two different defects. Bare: In HSE06's charge 0 and −1 a neighbouring N has moved into the vacant site and left its own, which makes another defect. So a level between such a charge and another joins two different defects. Bare: In HSE06 these atoms have left their sites in the clean stack, by up to 3.7 Å: in charge +2 and +1, N219; in charge 0 and −1, Si110 and N219; in charge −2, Si110 and N225. The energies and levels of such a charge include that rearrangement. Bare: In HSE06's charge 0 and −1 the defect's rebonding has left Si101 short of a bond, about 5 Å away and 2.3 Å into the Si from interface 1, Si(001) under Si₃N₄. A carrier on such an atom counts as staying at the defect, but the place given and the model of the images don't follow it there. With the passivant: In HSE06's charge +1 a neighbouring Si has moved into the vacant site and left its own, which makes another defect. So a level between such a charge and another joins two different defects. With the passivant: In HSE06's charge 0 a neighbouring N has moved into the vacant site and left its own, which makes another defect. So a level between such a charge and another joins two different defects. With the passivant: In HSE06 these atoms have left their sites in the clean stack, by up to 4.1 Å: in charge +1, Si110, N219 and N225; in charge 0, Si110 and N219; in charge −1, Si110 and N225. The energies and levels of such a charge include that rearrangement. With the passivant: In HSE06's charge +1 the defect's rebonding has left Si101 short of a bond, about 5 Å away and 2.6 Å into the Si from interface 1, Si(001) under Si₃N₄. A carrier on such an atom counts as staying at the defect, but the place given and the model of the images don't follow it there. ", "HSE06": -1.35, "HISS": -1.6, "r²SCAN": -1.25}, {"member": "2 H", "note": "In HSE06's charge +2 the passivant has left the defect's own atoms, and bonds to N228 and N238. Bare: In HSE06's charge +2 and +1 a neighbouring Si has moved into the vacant site and left its own, which makes another defect. So a level between such a charge and another joins two different defects. Bare: In HSE06's charge 0, −1 and −2 a neighbouring N has moved into the vacant site and left its own, which makes another defect. So a level between such a charge and another joins two different defects. Bare: In HSE06 these atoms have left their sites in the clean stack, by up to 3.8 Å: in charge +2 and +1, N219; in charge 0, −1 and −2, Si110 and N219. The energies and levels of such a charge include that rearrangement. Bare: In HSE06's charge 0, −1 and −2 the defect's rebonding has left Si101 short of a bond, about 5 Å away and 2.3 Å into the Si from interface 1, Si(001) under Si₃N₄. A carrier on such an atom counts as staying at the defect, but the place given and the model of the images don't follow it there. With the passivant: In HSE06's charge +2, +1 and 0 a neighbouring N has moved into the vacant site and left its own, which makes another defect. So a level between such a charge and another joins two different defects. With the passivant: In HSE06 these atoms have left their sites in the clean stack, by up to 3.7 Å: in charge +2, +1 and 0, Si110 and N219. The energies and levels of such a charge include that rearrangement. ", "HSE06": -2.07, "HISS": -2.39, "r²SCAN": -2.05}, {"member": "3 H", "note": "Bare: In HSE06's charge +2 and +1 a neighbouring Si has moved into the vacant site and left its own, which makes another defect. So a level between such a charge and another joins two different defects. Bare: In HSE06's charge 0, −1 and −2 a neighbouring N has moved into the vacant site and left its own, which makes another defect. So a level between such a charge and another joins two different defects. Bare: In HSE06 these atoms have left their sites in the clean stack, by up to 3.8 Å: in charge +2 and +1, N219; in charge 0, −1 and −2, Si110 and N219. The energies and levels of such a charge include that rearrangement. Bare: In HSE06's charge 0, −1 and −2 the defect's rebonding has left Si101 short of a bond, about 5 Å away and 2.3 Å into the Si from interface 1, Si(001) under Si₃N₄. A carrier on such an atom counts as staying at the defect, but the place given and the model of the images don't follow it there. With the passivant: In r²SCAN charge +1 lies 1.51 eV lower, by its relaxation alone, once the defect has moved to a site nearby, which isn't counted here. With the passivant: In HSE06's charge +2 a neighbouring N has moved into the vacant site and left its own, which makes another defect. So a level between such a charge and another joins two different defects. With the passivant: In HSE06 these atoms have left their sites in the clean stack, by up to 3.7 Å: in charge +2, Si110 and N219; in charge +1, Si110 and N225. The energies and levels of such a charge include that rearrangement. With the passivant: In charge +1 the atoms ended in different forms in HSE06 and r²SCAN, so part of their difference is one of structure. ", "HSE06": -0.37, "HISS": -0.77, "r²SCAN": -0.22}, {"member": "4 H", "note": "Bare: In HSE06's charge +2 and +1 a neighbouring Si has moved into the vacant site and left its own, which makes another defect. So a level between such a charge and another joins two different defects. Bare: In HSE06's charge 0, −1 and −2 a neighbouring N has moved into the vacant site and left its own, which makes another defect. So a level between such a charge and another joins two different defects. Bare: In HSE06 these atoms have left their sites in the clean stack, by up to 3.8 Å: in charge +2 and +1, N219; in charge 0, −1 and −2, Si110 and N219. The energies and levels of such a charge include that rearrangement. Bare: In HSE06's charge 0, −1 and −2 the defect's rebonding has left Si101 short of a bond, about 5 Å away and 2.3 Å into the Si from interface 1, Si(001) under Si₃N₄. A carrier on such an atom counts as staying at the defect, but the place given and the model of the images don't follow it there. With the passivant: In HSE06's charge +2 a neighbouring N has moved into the vacant site and left its own, which makes another defect. So a level between such a charge and another joins two different defects. With the passivant: In HSE06 these atoms have left their sites in the clean stack, by up to 3.7 Å: in charge +2, Si110. The energies and levels of such a charge include that rearrangement. ", "HSE06": -1.18, "HISS": -1.67, "r²SCAN": -0.96}], "agreement": {"margin": 0.05, "all methods": {"on_each_member's_sign": {"agree": 4, "disagree": 0}, "on_each_pair's_order": {"agree": 5, "disagree": 1}}, "HISS against HSE06": {"on_each_member's_sign": {"agree": 4, "disagree": 0}, "on_each_pair's_order": {"agree": 5, "disagree": 1}, "mean_difference": -0.365, "mean_absolute_difference_as_percent_of_the_mean_size": 29.4, "mean_absolute_difference_in_changes_between_members_as_percent_of_their_mean_size": 15.2}, "r²SCAN against HSE06": {"on_each_member's_sign": {"agree": 4, "disagree": 0}, "on_each_pair's_order": {"agree": 6, "disagree": 0}, "mean_difference": 0.123, "mean_absolute_difference_as_percent_of_the_mean_size": 9.9, "mean_absolute_difference_in_changes_between_members_as_percent_of_their_mean_size": 12.3}}}, {"quantity": "the level +1/0 with the passivant, in eV over the valence edge of Si", "methods_and_checks": ["Plane-wave PAW DFT, with waves that fade out about a cutoff of 510 eV and end at 561, the one k-point (¼, ¼, ¼) and 0.01 eV of Gaussian smearing. The meta-GGA r²SCAN and the screened hybrid HSE06 each relaxed all the atoms, at a fixed lattice. The learned potential PET-MAD proposed the forms. Each defect is in its lowest held charge, and a group such as OH is whole unless a note says otherwise. A layer's band edges are calculated apart, in the same functional on a k-mesh, and lined up by the potential at its inner atoms. They are the bulk material's, and lack a thin layer's confinement, though a monolayer's are those of the lone sheet. A crystal's have r²SCAN's shift from spin–orbit coupling, which nothing else has, and a glass's lie in the tails of its bands. Against 10 measured activation energies of H₂'s reaction with dangling bonds and of the H's loss, with zero-point terms, HSE06 was 0.35 eV off on average (16% of their size). That missed our marks, but beat predicting no change between like cases. The others' mean misses were: HISS 0.36 eV (17%), r²SCAN 0.39 eV (18%). At the Si and Ge of a channel, its barriers counted from H₂ in the gas were on average 0.33 eV too low (21%), and its energies to free an H atom 0.48 eV too high (18%). Some of the measured barriers count from H₂ dissolved in the oxide, which could move that first error by 0.1 eV (6%) either way. Those are all in Si, SiGe, SiC or SiO₂, and no other material's, passivant's or step's energy was checked. r²SCAN's anharmonic X–H stretches were on average 2.6% from 12 measured ones, some of them on free surfaces. That failed our check, as it did no better between like cases than predicting no change. Against 10 measured levels of dangling bonds at Si and SiC under SiO₂, HSE06 was 0.58 eV off on average (28% of the gap). That failed our check, as it did no better between like cases than predicting no change. On Si its +1/0 levels were on average 0.31 eV too low (28%), and its 0/−1 levels 0.13 eV too high (12%). On SiC those of a C adatom over a second-layer C, which may not be the measured centre, were 2.01 eV too high (62%). Against 46 measured levels of main-group defects in bulk crystals, placed in the middle of such stacks' channels, HSE06 gave a value for 43, and was 0.13 eV off on average (7% of the gap). That missed our marks, but beat predicting no change between like cases. Against 24 measured levels of transition metals placed likewise, HSE06 was 0.18 eV off on average (13% of the gap). That passed our check. Against 9 measured levels in insulators, which are less surely assigned, HSE06 gave a value for 7, and was 0.54 eV off on average (8% of the insulator's calculated gap), mostly too low. That missed our marks, but beat predicting no change between like cases. Against 36 measured valence offsets at insulators, HSE06 was 0.73 eV off on average (36% of their size), mostly too low. That missed our marks, but beat predicting no change between like cases. HSE06's isotropic hyperfine couplings were a median of 22% from 9 measured ones. That missed our marks, but beat predicting no change between like cases. For Si₃N₄ on Si(001), the HSE06 barrier for holes from Si into amorphous Si₃N₄, as a mean over its interfaces, is 0.43 eV (23%) under the median of 5 laboratories' measurements. For Si₃N₄ on Si(001), the HSE06 barrier for electrons from the valence edge of Si into amorphous Si₃N₄, as a mean over its interfaces, is 0.20 eV (6%) under one laboratory's measurement. At the nitride's K centre (a dangling bond on Si with three N behind it), HSE06 had the neutral's spin on that Si, as measured, at 6 of 6 sites, and the measured negative U at 2 of 6 sites (with no value at 1). The mean of its two levels was 1.22 eV too low (27% of the gap). This is no independent check. "], "members": [{"member": "H", "note": "In HSE06 these two charges are never the lowest together. In HSE06's charge 0 the passivant has left the defect's own atoms, and bonds to N228. Bare: In HSE06's charge +2 and +1 a neighbouring Si has moved into the vacant site and left its own, which makes another defect. So a level between such a charge and another joins two different defects. Bare: In HSE06's charge 0 and −1 a neighbouring N has moved into the vacant site and left its own, which makes another defect. So a level between such a charge and another joins two different defects. Bare: In HSE06 these atoms have left their sites in the clean stack, by up to 3.7 Å: in charge +2 and +1, N219; in charge 0 and −1, Si110 and N219; in charge −2, Si110 and N225. The energies and levels of such a charge include that rearrangement. Bare: In HSE06's charge 0 and −1 the defect's rebonding has left Si101 short of a bond, about 5 Å away and 2.3 Å into the Si from interface 1, Si(001) under Si₃N₄. A carrier on such an atom counts as staying at the defect, but the place given and the model of the images don't follow it there. With the passivant: In HSE06's charge +1 a neighbouring Si has moved into the vacant site and left its own, which makes another defect. So a level between such a charge and another joins two different defects. With the passivant: In HSE06's charge 0 a neighbouring N has moved into the vacant site and left its own, which makes another defect. So a level between such a charge and another joins two different defects. With the passivant: In HSE06 these atoms have left their sites in the clean stack, by up to 4.1 Å: in charge +1, Si110, N219 and N225; in charge 0, Si110 and N219; in charge −1, Si110 and N225. The energies and levels of such a charge include that rearrangement. With the passivant: In HSE06's charge +1 the defect's rebonding has left Si101 short of a bond, about 5 Å away and 2.6 Å into the Si from interface 1, Si(001) under Si₃N₄. A carrier on such an atom counts as staying at the defect, but the place given and the model of the images don't follow it there. ", "HSE06": 1.79, "HISS": 2.08, "TASK": 1.7, "r²SCAN": 1.48}, {"member": "2 H", "note": "In HSE06 these two charges are never the lowest together. In HSE06's charge +2 the passivant has left the defect's own atoms, and bonds to N228 and N238. Bare: In HSE06's charge +2 and +1 a neighbouring Si has moved into the vacant site and left its own, which makes another defect. So a level between such a charge and another joins two different defects. Bare: In HSE06's charge 0, −1 and −2 a neighbouring N has moved into the vacant site and left its own, which makes another defect. So a level between such a charge and another joins two different defects. Bare: In HSE06 these atoms have left their sites in the clean stack, by up to 3.8 Å: in charge +2 and +1, N219; in charge 0, −1 and −2, Si110 and N219. The energies and levels of such a charge include that rearrangement. Bare: In HSE06's charge 0, −1 and −2 the defect's rebonding has left Si101 short of a bond, about 5 Å away and 2.3 Å into the Si from interface 1, Si(001) under Si₃N₄. A carrier on such an atom counts as staying at the defect, but the place given and the model of the images don't follow it there. With the passivant: In HSE06's charge +2, +1 and 0 a neighbouring N has moved into the vacant site and left its own, which makes another defect. So a level between such a charge and another joins two different defects. With the passivant: In HSE06 these atoms have left their sites in the clean stack, by up to 3.7 Å: in charge +2, +1 and 0, Si110 and N219. The energies and levels of such a charge include that rearrangement. ", "HSE06": -1.87, "HISS": -1.93, "TASK": -2.85, "r²SCAN": -2.16}, {"member": "3 H", "note": "Bare: In HSE06's charge +2 and +1 a neighbouring Si has moved into the vacant site and left its own, which makes another defect. So a level between such a charge and another joins two different defects. Bare: In HSE06's charge 0, −1 and −2 a neighbouring N has moved into the vacant site and left its own, which makes another defect. So a level between such a charge and another joins two different defects. Bare: In HSE06 these atoms have left their sites in the clean stack, by up to 3.8 Å: in charge +2 and +1, N219; in charge 0, −1 and −2, Si110 and N219. The energies and levels of such a charge include that rearrangement. Bare: In HSE06's charge 0, −1 and −2 the defect's rebonding has left Si101 short of a bond, about 5 Å away and 2.3 Å into the Si from interface 1, Si(001) under Si₃N₄. A carrier on such an atom counts as staying at the defect, but the place given and the model of the images don't follow it there. With the passivant: In r²SCAN charge +1 lies 1.51 eV lower, by its relaxation alone, once the defect has moved to a site nearby, which isn't counted here. With the passivant: In HSE06's charge +2 a neighbouring N has moved into the vacant site and left its own, which makes another defect. So a level between such a charge and another joins two different defects. With the passivant: In HSE06 these atoms have left their sites in the clean stack, by up to 3.7 Å: in charge +2, Si110 and N219; in charge +1, Si110 and N225. The energies and levels of such a charge include that rearrangement. With the passivant: In charge +1 the atoms ended in different forms in HSE06 and r²SCAN, so part of their difference is one of structure. ", "HSE06": 0.3, "HISS": 0.18, "TASK": -0.36, "r²SCAN": 0.05}, {"member": "4 H", "note": "In HSE06 these two charges are never the lowest together. Bare: In HSE06's charge +2 and +1 a neighbouring Si has moved into the vacant site and left its own, which makes another defect. So a level between such a charge and another joins two different defects. Bare: In HSE06's charge 0, −1 and −2 a neighbouring N has moved into the vacant site and left its own, which makes another defect. So a level between such a charge and another joins two different defects. Bare: In HSE06 these atoms have left their sites in the clean stack, by up to 3.8 Å: in charge +2 and +1, N219; in charge 0, −1 and −2, Si110 and N219. The energies and levels of such a charge include that rearrangement. Bare: In HSE06's charge 0, −1 and −2 the defect's rebonding has left Si101 short of a bond, about 5 Å away and 2.3 Å into the Si from interface 1, Si(001) under Si₃N₄. A carrier on such an atom counts as staying at the defect, but the place given and the model of the images don't follow it there. With the passivant: In HSE06's charge +2 a neighbouring N has moved into the vacant site and left its own, which makes another defect. So a level between such a charge and another joins two different defects. With the passivant: In HSE06 these atoms have left their sites in the clean stack, by up to 3.7 Å: in charge +2, Si110. The energies and levels of such a charge include that rearrangement. ", "HSE06": -0.27, "HISS": -0.18, "TASK": -0.78, "r²SCAN": -0.53}], "agreement": {"margin": 0.05, "HISS against HSE06": {"on_each_member's_sign": {"agree": 4, "disagree": 0}, "on_each_pair's_order": {"agree": 6, "disagree": 0}, "mean_difference": 0.05, "mean_absolute_difference_as_percent_of_the_mean_size": 13.2, "mean_absolute_difference_in_changes_between_members_as_percent_of_their_mean_size": 11.9}, "TASK against HSE06": {"on_each_member's_sign": {"agree": 3, "disagree": 1}, "on_each_pair's_order": {"agree": 6, "disagree": 0}, "mean_difference": -0.56, "mean_absolute_difference_as_percent_of_the_mean_size": 53.0, "mean_absolute_difference_in_changes_between_members_as_percent_of_their_mean_size": 24.4}, "r²SCAN against HSE06": {"on_each_member's_sign": {"agree": 3, "disagree": 0, "too_close_to_tell": 1}, "on_each_pair's_order": {"agree": 6, "disagree": 0}, "mean_difference": -0.278, "mean_absolute_difference_as_percent_of_the_mean_size": 26.2, "mean_absolute_difference_in_changes_between_members_as_percent_of_their_mean_size": 1.8}}}, {"quantity": "the level 0/−1 with the passivant, in eV over the valence edge of Si", "methods_and_checks": ["Plane-wave PAW DFT, with waves that fade out about a cutoff of 510 eV and end at 561, the one k-point (¼, ¼, ¼) and 0.01 eV of Gaussian smearing. The meta-GGA r²SCAN and the screened hybrid HSE06 each relaxed all the atoms, at a fixed lattice. The learned potential PET-MAD proposed the forms. Each defect is in its lowest held charge, and a group such as OH is whole unless a note says otherwise. A layer's band edges are calculated apart, in the same functional on a k-mesh, and lined up by the potential at its inner atoms. They are the bulk material's, and lack a thin layer's confinement, though a monolayer's are those of the lone sheet. A crystal's have r²SCAN's shift from spin–orbit coupling, which nothing else has, and a glass's lie in the tails of its bands. Against 10 measured activation energies of H₂'s reaction with dangling bonds and of the H's loss, with zero-point terms, HSE06 was 0.35 eV off on average (16% of their size). That missed our marks, but beat predicting no change between like cases. The others' mean misses were: HISS 0.36 eV (17%), r²SCAN 0.39 eV (18%). At the Si and Ge of a channel, its barriers counted from H₂ in the gas were on average 0.33 eV too low (21%), and its energies to free an H atom 0.48 eV too high (18%). Some of the measured barriers count from H₂ dissolved in the oxide, which could move that first error by 0.1 eV (6%) either way. Those are all in Si, SiGe, SiC or SiO₂, and no other material's, passivant's or step's energy was checked. r²SCAN's anharmonic X–H stretches were on average 2.6% from 12 measured ones, some of them on free surfaces. That failed our check, as it did no better between like cases than predicting no change. Against 10 measured levels of dangling bonds at Si and SiC under SiO₂, HSE06 was 0.58 eV off on average (28% of the gap). That failed our check, as it did no better between like cases than predicting no change. On Si its +1/0 levels were on average 0.31 eV too low (28%), and its 0/−1 levels 0.13 eV too high (12%). On SiC those of a C adatom over a second-layer C, which may not be the measured centre, were 2.01 eV too high (62%). Against 46 measured levels of main-group defects in bulk crystals, placed in the middle of such stacks' channels, HSE06 gave a value for 43, and was 0.13 eV off on average (7% of the gap). That missed our marks, but beat predicting no change between like cases. Against 24 measured levels of transition metals placed likewise, HSE06 was 0.18 eV off on average (13% of the gap). That passed our check. Against 9 measured levels in insulators, which are less surely assigned, HSE06 gave a value for 7, and was 0.54 eV off on average (8% of the insulator's calculated gap), mostly too low. That missed our marks, but beat predicting no change between like cases. Against 36 measured valence offsets at insulators, HSE06 was 0.73 eV off on average (36% of their size), mostly too low. That missed our marks, but beat predicting no change between like cases. HSE06's isotropic hyperfine couplings were a median of 22% from 9 measured ones. That missed our marks, but beat predicting no change between like cases. For Si₃N₄ on Si(001), the HSE06 barrier for holes from Si into amorphous Si₃N₄, as a mean over its interfaces, is 0.43 eV (23%) under the median of 5 laboratories' measurements. For Si₃N₄ on Si(001), the HSE06 barrier for electrons from the valence edge of Si into amorphous Si₃N₄, as a mean over its interfaces, is 0.20 eV (6%) under one laboratory's measurement. At the nitride's K centre (a dangling bond on Si with three N behind it), HSE06 had the neutral's spin on that Si, as measured, at 6 of 6 sites, and the measured negative U at 2 of 6 sites (with no value at 1). The mean of its two levels was 1.22 eV too low (27% of the gap). This is no independent check. "], "members": [{"member": "H", "note": "In HSE06 these two charges are never the lowest together. In HSE06's charge 0 the passivant has left the defect's own atoms, and bonds to N228. Bare: In HSE06's charge +2 and +1 a neighbouring Si has moved into the vacant site and left its own, which makes another defect. So a level between such a charge and another joins two different defects. Bare: In HSE06's charge 0 and −1 a neighbouring N has moved into the vacant site and left its own, which makes another defect. So a level between such a charge and another joins two different defects. Bare: In HSE06 these atoms have left their sites in the clean stack, by up to 3.7 Å: in charge +2 and +1, N219; in charge 0 and −1, Si110 and N219; in charge −2, Si110 and N225. The energies and levels of such a charge include that rearrangement. Bare: In HSE06's charge 0 and −1 the defect's rebonding has left Si101 short of a bond, about 5 Å away and 2.3 Å into the Si from interface 1, Si(001) under Si₃N₄. A carrier on such an atom counts as staying at the defect, but the place given and the model of the images don't follow it there. With the passivant: In HSE06's charge +1 a neighbouring Si has moved into the vacant site and left its own, which makes another defect. So a level between such a charge and another joins two different defects. With the passivant: In HSE06's charge 0 a neighbouring N has moved into the vacant site and left its own, which makes another defect. So a level between such a charge and another joins two different defects. With the passivant: In HSE06 these atoms have left their sites in the clean stack, by up to 4.1 Å: in charge +1, Si110, N219 and N225; in charge 0, Si110 and N219; in charge −1, Si110 and N225. The energies and levels of such a charge include that rearrangement. With the passivant: In HSE06's charge +1 the defect's rebonding has left Si101 short of a bond, about 5 Å away and 2.6 Å into the Si from interface 1, Si(001) under Si₃N₄. A carrier on such an atom counts as staying at the defect, but the place given and the model of the images don't follow it there. ", "HSE06": 0.01, "HISS": 0.26, "TASK": -0.19, "r²SCAN": -0.16}, {"member": "2 H", "note": "In HSE06 these two charges are never the lowest together. In HSE06's charge +2 the passivant has left the defect's own atoms, and bonds to N228 and N238. Bare: In HSE06's charge +2 and +1 a neighbouring Si has moved into the vacant site and left its own, which makes another defect. So a level between such a charge and another joins two different defects. Bare: In HSE06's charge 0, −1 and −2 a neighbouring N has moved into the vacant site and left its own, which makes another defect. So a level between such a charge and another joins two different defects. Bare: In HSE06 these atoms have left their sites in the clean stack, by up to 3.8 Å: in charge +2 and +1, N219; in charge 0, −1 and −2, Si110 and N219. The energies and levels of such a charge include that rearrangement. Bare: In HSE06's charge 0, −1 and −2 the defect's rebonding has left Si101 short of a bond, about 5 Å away and 2.3 Å into the Si from interface 1, Si(001) under Si₃N₄. A carrier on such an atom counts as staying at the defect, but the place given and the model of the images don't follow it there. With the passivant: In HSE06's charge +2, +1 and 0 a neighbouring N has moved into the vacant site and left its own, which makes another defect. So a level between such a charge and another joins two different defects. With the passivant: In HSE06 these atoms have left their sites in the clean stack, by up to 3.7 Å: in charge +2, +1 and 0, Si110 and N219. The energies and levels of such a charge include that rearrangement. ", "HSE06": 3.24, "HISS": 3.58, "TASK": 3.75, "r²SCAN": 3.11}, {"member": "3 H", "note": "Bare: In HSE06's charge +2 and +1 a neighbouring Si has moved into the vacant site and left its own, which makes another defect. So a level between such a charge and another joins two different defects. Bare: In HSE06's charge 0, −1 and −2 a neighbouring N has moved into the vacant site and left its own, which makes another defect. So a level between such a charge and another joins two different defects. Bare: In HSE06 these atoms have left their sites in the clean stack, by up to 3.8 Å: in charge +2 and +1, N219; in charge 0, −1 and −2, Si110 and N219. The energies and levels of such a charge include that rearrangement. Bare: In HSE06's charge 0, −1 and −2 the defect's rebonding has left Si101 short of a bond, about 5 Å away and 2.3 Å into the Si from interface 1, Si(001) under Si₃N₄. A carrier on such an atom counts as staying at the defect, but the place given and the model of the images don't follow it there. With the passivant: In r²SCAN charge +1 lies 1.51 eV lower, by its relaxation alone, once the defect has moved to a site nearby, which isn't counted here. With the passivant: In HSE06's charge +2 a neighbouring N has moved into the vacant site and left its own, which makes another defect. So a level between such a charge and another joins two different defects. With the passivant: In HSE06 these atoms have left their sites in the clean stack, by up to 3.7 Å: in charge +2, Si110 and N219; in charge +1, Si110 and N225. The energies and levels of such a charge include that rearrangement. With the passivant: In charge +1 the atoms ended in different forms in HSE06 and r²SCAN, so part of their difference is one of structure. ", "HSE06": 0.81, "HISS": 1.11, "TASK": 0.65, "r²SCAN": 0.58}], "agreement": {"margin": 0.05, "HISS against HSE06": {"on_each_member's_sign": {"agree": 2, "disagree": 0, "too_close_to_tell": 1}, "on_each_pair's_order": {"agree": 3, "disagree": 0}, "mean_difference": 0.297, "mean_absolute_difference_as_percent_of_the_mean_size": 21.9, "mean_absolute_difference_in_changes_between_members_as_percent_of_their_mean_size": 2.8}, "TASK against HSE06": {"on_each_member's_sign": {"agree": 2, "disagree": 0, "too_close_to_tell": 1}, "on_each_pair's_order": {"agree": 3, "disagree": 0}, "mean_difference": 0.05, "mean_absolute_difference_as_percent_of_the_mean_size": 21.4, "mean_absolute_difference_in_changes_between_members_as_percent_of_their_mean_size": 22.0}, "r²SCAN against HSE06": {"on_each_member's_sign": {"agree": 2, "disagree": 0, "too_close_to_tell": 1}, "on_each_pair's_order": {"agree": 3, "disagree": 0}, "mean_difference": -0.177, "mean_absolute_difference_as_percent_of_the_mean_size": 13.1, "mean_absolute_difference_in_changes_between_members_as_percent_of_their_mean_size": 3.1}}}, {"quantity": "the level −1/−2 with the passivant, in eV over the valence edge of Si", "methods_and_checks": ["Plane-wave PAW DFT, with waves that fade out about a cutoff of 510 eV and end at 561, the one k-point (¼, ¼, ¼) and 0.01 eV of Gaussian smearing. The meta-GGA r²SCAN and the screened hybrid HSE06 each relaxed all the atoms, at a fixed lattice. The learned potential PET-MAD proposed the forms. Each defect is in its lowest held charge, and a group such as OH is whole unless a note says otherwise. A layer's band edges are calculated apart, in the same functional on a k-mesh, and lined up by the potential at its inner atoms. They are the bulk material's, and lack a thin layer's confinement, though a monolayer's are those of the lone sheet. A crystal's have r²SCAN's shift from spin–orbit coupling, which nothing else has, and a glass's lie in the tails of its bands. Against 10 measured activation energies of H₂'s reaction with dangling bonds and of the H's loss, with zero-point terms, HSE06 was 0.35 eV off on average (16% of their size). That missed our marks, but beat predicting no change between like cases. The others' mean misses were: HISS 0.36 eV (17%), r²SCAN 0.39 eV (18%). At the Si and Ge of a channel, its barriers counted from H₂ in the gas were on average 0.33 eV too low (21%), and its energies to free an H atom 0.48 eV too high (18%). Some of the measured barriers count from H₂ dissolved in the oxide, which could move that first error by 0.1 eV (6%) either way. Those are all in Si, SiGe, SiC or SiO₂, and no other material's, passivant's or step's energy was checked. r²SCAN's anharmonic X–H stretches were on average 2.6% from 12 measured ones, some of them on free surfaces. That failed our check, as it did no better between like cases than predicting no change. Against 10 measured levels of dangling bonds at Si and SiC under SiO₂, HSE06 was 0.58 eV off on average (28% of the gap). That failed our check, as it did no better between like cases than predicting no change. On Si its +1/0 levels were on average 0.31 eV too low (28%), and its 0/−1 levels 0.13 eV too high (12%). On SiC those of a C adatom over a second-layer C, which may not be the measured centre, were 2.01 eV too high (62%). Against 46 measured levels of main-group defects in bulk crystals, placed in the middle of such stacks' channels, HSE06 gave a value for 43, and was 0.13 eV off on average (7% of the gap). That missed our marks, but beat predicting no change between like cases. Against 24 measured levels of transition metals placed likewise, HSE06 was 0.18 eV off on average (13% of the gap). That passed our check. Against 9 measured levels in insulators, which are less surely assigned, HSE06 gave a value for 7, and was 0.54 eV off on average (8% of the insulator's calculated gap), mostly too low. That missed our marks, but beat predicting no change between like cases. Against 36 measured valence offsets at insulators, HSE06 was 0.73 eV off on average (36% of their size), mostly too low. That missed our marks, but beat predicting no change between like cases. HSE06's isotropic hyperfine couplings were a median of 22% from 9 measured ones. That missed our marks, but beat predicting no change between like cases. For Si₃N₄ on Si(001), the HSE06 barrier for holes from Si into amorphous Si₃N₄, as a mean over its interfaces, is 0.43 eV (23%) under the median of 5 laboratories' measurements. For Si₃N₄ on Si(001), the HSE06 barrier for electrons from the valence edge of Si into amorphous Si₃N₄, as a mean over its interfaces, is 0.20 eV (6%) under one laboratory's measurement. At the nitride's K centre (a dangling bond on Si with three N behind it), HSE06 had the neutral's spin on that Si, as measured, at 6 of 6 sites, and the measured negative U at 2 of 6 sites (with no value at 1). The mean of its two levels was 1.22 eV too low (27% of the gap). This is no independent check. "], "members": [{"member": "H", "note": "In HSE06 these two charges are never the lowest together. In HSE06's charge 0 the passivant has left the defect's own atoms, and bonds to N228. Bare: In HSE06's charge +2 and +1 a neighbouring Si has moved into the vacant site and left its own, which makes another defect. So a level between such a charge and another joins two different defects. Bare: In HSE06's charge 0 and −1 a neighbouring N has moved into the vacant site and left its own, which makes another defect. So a level between such a charge and another joins two different defects. Bare: In HSE06 these atoms have left their sites in the clean stack, by up to 3.7 Å: in charge +2 and +1, N219; in charge 0 and −1, Si110 and N219; in charge −2, Si110 and N225. The energies and levels of such a charge include that rearrangement. Bare: In HSE06's charge 0 and −1 the defect's rebonding has left Si101 short of a bond, about 5 Å away and 2.3 Å into the Si from interface 1, Si(001) under Si₃N₄. A carrier on such an atom counts as staying at the defect, but the place given and the model of the images don't follow it there. With the passivant: In HSE06's charge +1 a neighbouring Si has moved into the vacant site and left its own, which makes another defect. So a level between such a charge and another joins two different defects. With the passivant: In HSE06's charge 0 a neighbouring N has moved into the vacant site and left its own, which makes another defect. So a level between such a charge and another joins two different defects. With the passivant: In HSE06 these atoms have left their sites in the clean stack, by up to 4.1 Å: in charge +1, Si110, N219 and N225; in charge 0, Si110 and N219; in charge −1, Si110 and N225. The energies and levels of such a charge include that rearrangement. With the passivant: In HSE06's charge +1 the defect's rebonding has left Si101 short of a bond, about 5 Å away and 2.6 Å into the Si from interface 1, Si(001) under Si₃N₄. A carrier on such an atom counts as staying at the defect, but the place given and the model of the images don't follow it there. ", "HSE06": 3.88, "HISS": 4.12, "TASK": 3.82, "r²SCAN": 3.54}, {"member": "2 H", "note": "In HSE06 these two charges are never the lowest together. In HSE06's charge +2 the passivant has left the defect's own atoms, and bonds to N228 and N238. Bare: In HSE06's charge +2 and +1 a neighbouring Si has moved into the vacant site and left its own, which makes another defect. So a level between such a charge and another joins two different defects. Bare: In HSE06's charge 0, −1 and −2 a neighbouring N has moved into the vacant site and left its own, which makes another defect. So a level between such a charge and another joins two different defects. Bare: In HSE06 these atoms have left their sites in the clean stack, by up to 3.8 Å: in charge +2 and +1, N219; in charge 0, −1 and −2, Si110 and N219. The energies and levels of such a charge include that rearrangement. Bare: In HSE06's charge 0, −1 and −2 the defect's rebonding has left Si101 short of a bond, about 5 Å away and 2.3 Å into the Si from interface 1, Si(001) under Si₃N₄. A carrier on such an atom counts as staying at the defect, but the place given and the model of the images don't follow it there. With the passivant: In HSE06's charge +2, +1 and 0 a neighbouring N has moved into the vacant site and left its own, which makes another defect. So a level between such a charge and another joins two different defects. With the passivant: In HSE06 these atoms have left their sites in the clean stack, by up to 3.7 Å: in charge +2, +1 and 0, Si110 and N219. The energies and levels of such a charge include that rearrangement. ", "HSE06": 1.51, "HISS": 1.85, "TASK": 1.4, "r²SCAN": 1.23}], "agreement": {"margin": 0.05, "HISS against HSE06": {"on_each_member's_sign": {"agree": 2, "disagree": 0}, "on_each_pair's_order": {"agree": 1, "disagree": 0}, "mean_difference": 0.29, "mean_absolute_difference_as_percent_of_the_mean_size": 10.8, "mean_absolute_difference_in_changes_between_members_as_percent_of_their_mean_size": 4.2}, "TASK against HSE06": {"on_each_member's_sign": {"agree": 2, "disagree": 0}, "on_each_pair's_order": {"agree": 1, "disagree": 0}, "mean_difference": -0.085, "mean_absolute_difference_as_percent_of_the_mean_size": 3.2, "mean_absolute_difference_in_changes_between_members_as_percent_of_their_mean_size": 2.1}, "r²SCAN against HSE06": {"on_each_member's_sign": {"agree": 2, "disagree": 0}, "on_each_pair's_order": {"agree": 1, "disagree": 0}, "mean_difference": -0.31, "mean_absolute_difference_as_percent_of_the_mean_size": 11.5, "mean_absolute_difference_in_changes_between_members_as_percent_of_their_mean_size": 2.5}}}, {"quantity": "the level +2/+1 with the passivant, in eV over the valence edge of Si", "methods_and_checks": ["Plane-wave PAW DFT, with waves that fade out about a cutoff of 510 eV and end at 561, the one k-point (¼, ¼, ¼) and 0.01 eV of Gaussian smearing. The meta-GGA r²SCAN and the screened hybrid HSE06 each relaxed all the atoms, at a fixed lattice. The learned potential PET-MAD proposed the forms. Each defect is in its lowest held charge, and a group such as OH is whole unless a note says otherwise. A layer's band edges are calculated apart, in the same functional on a k-mesh, and lined up by the potential at its inner atoms. They are the bulk material's, and lack a thin layer's confinement, though a monolayer's are those of the lone sheet. A crystal's have r²SCAN's shift from spin–orbit coupling, which nothing else has, and a glass's lie in the tails of its bands. Against 10 measured activation energies of H₂'s reaction with dangling bonds and of the H's loss, with zero-point terms, HSE06 was 0.35 eV off on average (16% of their size). That missed our marks, but beat predicting no change between like cases. The others' mean misses were: HISS 0.36 eV (17%), r²SCAN 0.39 eV (18%). At the Si and Ge of a channel, its barriers counted from H₂ in the gas were on average 0.33 eV too low (21%), and its energies to free an H atom 0.48 eV too high (18%). Some of the measured barriers count from H₂ dissolved in the oxide, which could move that first error by 0.1 eV (6%) either way. Those are all in Si, SiGe, SiC or SiO₂, and no other material's, passivant's or step's energy was checked. r²SCAN's anharmonic X–H stretches were on average 2.6% from 12 measured ones, some of them on free surfaces. That failed our check, as it did no better between like cases than predicting no change. Against 10 measured levels of dangling bonds at Si and SiC under SiO₂, HSE06 was 0.58 eV off on average (28% of the gap). That failed our check, as it did no better between like cases than predicting no change. On Si its +1/0 levels were on average 0.31 eV too low (28%), and its 0/−1 levels 0.13 eV too high (12%). On SiC those of a C adatom over a second-layer C, which may not be the measured centre, were 2.01 eV too high (62%). Against 46 measured levels of main-group defects in bulk crystals, placed in the middle of such stacks' channels, HSE06 gave a value for 43, and was 0.13 eV off on average (7% of the gap). That missed our marks, but beat predicting no change between like cases. Against 24 measured levels of transition metals placed likewise, HSE06 was 0.18 eV off on average (13% of the gap). That passed our check. Against 9 measured levels in insulators, which are less surely assigned, HSE06 gave a value for 7, and was 0.54 eV off on average (8% of the insulator's calculated gap), mostly too low. That missed our marks, but beat predicting no change between like cases. Against 36 measured valence offsets at insulators, HSE06 was 0.73 eV off on average (36% of their size), mostly too low. That missed our marks, but beat predicting no change between like cases. HSE06's isotropic hyperfine couplings were a median of 22% from 9 measured ones. That missed our marks, but beat predicting no change between like cases. For Si₃N₄ on Si(001), the HSE06 barrier for holes from Si into amorphous Si₃N₄, as a mean over its interfaces, is 0.43 eV (23%) under the median of 5 laboratories' measurements. For Si₃N₄ on Si(001), the HSE06 barrier for electrons from the valence edge of Si into amorphous Si₃N₄, as a mean over its interfaces, is 0.20 eV (6%) under one laboratory's measurement. At the nitride's K centre (a dangling bond on Si with three N behind it), HSE06 had the neutral's spin on that Si, as measured, at 6 of 6 sites, and the measured negative U at 2 of 6 sites (with no value at 1). The mean of its two levels was 1.22 eV too low (27% of the gap). This is no independent check. "], "members": [{"member": "2 H", "note": "In HSE06 these two charges are never the lowest together. In HSE06's charge +2 the passivant has left the defect's own atoms, and bonds to N228 and N238. Bare: In HSE06's charge +2 and +1 a neighbouring Si has moved into the vacant site and left its own, which makes another defect. So a level between such a charge and another joins two different defects. Bare: In HSE06's charge 0, −1 and −2 a neighbouring N has moved into the vacant site and left its own, which makes another defect. So a level between such a charge and another joins two different defects. Bare: In HSE06 these atoms have left their sites in the clean stack, by up to 3.8 Å: in charge +2 and +1, N219; in charge 0, −1 and −2, Si110 and N219. The energies and levels of such a charge include that rearrangement. Bare: In HSE06's charge 0, −1 and −2 the defect's rebonding has left Si101 short of a bond, about 5 Å away and 2.3 Å into the Si from interface 1, Si(001) under Si₃N₄. A carrier on such an atom counts as staying at the defect, but the place given and the model of the images don't follow it there. With the passivant: In HSE06's charge +2, +1 and 0 a neighbouring N has moved into the vacant site and left its own, which makes another defect. So a level between such a charge and another joins two different defects. With the passivant: In HSE06 these atoms have left their sites in the clean stack, by up to 3.7 Å: in charge +2, +1 and 0, Si110 and N219. The energies and levels of such a charge include that rearrangement. ", "HSE06": 0.02, "HISS": 0.14, "TASK": -0.27, "r²SCAN": -0.28}, {"member": "3 H", "note": "Bare: In HSE06's charge +2 and +1 a neighbouring Si has moved into the vacant site and left its own, which makes another defect. So a level between such a charge and another joins two different defects. Bare: In HSE06's charge 0, −1 and −2 a neighbouring N has moved into the vacant site and left its own, which makes another defect. So a level between such a charge and another joins two different defects. Bare: In HSE06 these atoms have left their sites in the clean stack, by up to 3.8 Å: in charge +2 and +1, N219; in charge 0, −1 and −2, Si110 and N219. The energies and levels of such a charge include that rearrangement. Bare: In HSE06's charge 0, −1 and −2 the defect's rebonding has left Si101 short of a bond, about 5 Å away and 2.3 Å into the Si from interface 1, Si(001) under Si₃N₄. A carrier on such an atom counts as staying at the defect, but the place given and the model of the images don't follow it there. With the passivant: In r²SCAN charge +1 lies 1.51 eV lower, by its relaxation alone, once the defect has moved to a site nearby, which isn't counted here. With the passivant: In HSE06's charge +2 a neighbouring N has moved into the vacant site and left its own, which makes another defect. So a level between such a charge and another joins two different defects. With the passivant: In HSE06 these atoms have left their sites in the clean stack, by up to 3.7 Å: in charge +2, Si110 and N219; in charge +1, Si110 and N225. The energies and levels of such a charge include that rearrangement. With the passivant: In charge +1 the atoms ended in different forms in HSE06 and r²SCAN, so part of their difference is one of structure. ", "HSE06": -1.18, "HISS": -1.09, "TASK": -1.44, "r²SCAN": -1.38}, {"member": "4 H", "note": "In HSE06 these two charges are never the lowest together. Bare: In HSE06's charge +2 and +1 a neighbouring Si has moved into the vacant site and left its own, which makes another defect. So a level between such a charge and another joins two different defects. Bare: In HSE06's charge 0, −1 and −2 a neighbouring N has moved into the vacant site and left its own, which makes another defect. So a level between such a charge and another joins two different defects. Bare: In HSE06 these atoms have left their sites in the clean stack, by up to 3.8 Å: in charge +2 and +1, N219; in charge 0, −1 and −2, Si110 and N219. The energies and levels of such a charge include that rearrangement. Bare: In HSE06's charge 0, −1 and −2 the defect's rebonding has left Si101 short of a bond, about 5 Å away and 2.3 Å into the Si from interface 1, Si(001) under Si₃N₄. A carrier on such an atom counts as staying at the defect, but the place given and the model of the images don't follow it there. With the passivant: In HSE06's charge +2 a neighbouring N has moved into the vacant site and left its own, which makes another defect. So a level between such a charge and another joins two different defects. With the passivant: In HSE06 these atoms have left their sites in the clean stack, by up to 3.7 Å: in charge +2, Si110. The energies and levels of such a charge include that rearrangement. ", "HSE06": 0.91, "HISS": 1.01, "TASK": 0.96, "r²SCAN": 0.74}], "agreement": {"margin": 0.05, "HISS against HSE06": {"on_each_member's_sign": {"agree": 2, "disagree": 0, "too_close_to_tell": 1}, "on_each_pair's_order": {"agree": 3, "disagree": 0}, "mean_difference": 0.103, "mean_absolute_difference_as_percent_of_the_mean_size": 14.7, "mean_absolute_difference_in_changes_between_members_as_percent_of_their_mean_size": 1.4}, "TASK against HSE06": {"on_each_member's_sign": {"agree": 2, "disagree": 0, "too_close_to_tell": 1}, "on_each_pair's_order": {"agree": 3, "disagree": 0}, "mean_difference": -0.167, "mean_absolute_difference_as_percent_of_the_mean_size": 28.4, "mean_absolute_difference_in_changes_between_members_as_percent_of_their_mean_size": 16.3}, "r²SCAN against HSE06": {"on_each_member's_sign": {"agree": 2, "disagree": 0, "too_close_to_tell": 1}, "on_each_pair's_order": {"agree": 3, "disagree": 0}, "mean_difference": -0.223, "mean_absolute_difference_as_percent_of_the_mean_size": 31.8, "mean_absolute_difference_in_changes_between_members_as_percent_of_their_mean_size": 6.2}}}, {"quantity": "the level +2/0 with the passivant, in eV over the valence edge of Si", "methods_and_checks": ["Plane-wave PAW DFT, with waves that fade out about a cutoff of 510 eV and end at 561, the one k-point (¼, ¼, ¼) and 0.01 eV of Gaussian smearing. The meta-GGA r²SCAN and the screened hybrid HSE06 each relaxed all the atoms, at a fixed lattice. The learned potential PET-MAD proposed the forms. Each defect is in its lowest held charge, and a group such as OH is whole unless a note says otherwise. A layer's band edges are calculated apart, in the same functional on a k-mesh, and lined up by the potential at its inner atoms. They are the bulk material's, and lack a thin layer's confinement, though a monolayer's are those of the lone sheet. A crystal's have r²SCAN's shift from spin–orbit coupling, which nothing else has, and a glass's lie in the tails of its bands. Against 10 measured activation energies of H₂'s reaction with dangling bonds and of the H's loss, with zero-point terms, HSE06 was 0.35 eV off on average (16% of their size). That missed our marks, but beat predicting no change between like cases. The others' mean misses were: HISS 0.36 eV (17%), r²SCAN 0.39 eV (18%). At the Si and Ge of a channel, its barriers counted from H₂ in the gas were on average 0.33 eV too low (21%), and its energies to free an H atom 0.48 eV too high (18%). Some of the measured barriers count from H₂ dissolved in the oxide, which could move that first error by 0.1 eV (6%) either way. Those are all in Si, SiGe, SiC or SiO₂, and no other material's, passivant's or step's energy was checked. r²SCAN's anharmonic X–H stretches were on average 2.6% from 12 measured ones, some of them on free surfaces. That failed our check, as it did no better between like cases than predicting no change. Against 10 measured levels of dangling bonds at Si and SiC under SiO₂, HSE06 was 0.58 eV off on average (28% of the gap). That failed our check, as it did no better between like cases than predicting no change. On Si its +1/0 levels were on average 0.31 eV too low (28%), and its 0/−1 levels 0.13 eV too high (12%). On SiC those of a C adatom over a second-layer C, which may not be the measured centre, were 2.01 eV too high (62%). Against 46 measured levels of main-group defects in bulk crystals, placed in the middle of such stacks' channels, HSE06 gave a value for 43, and was 0.13 eV off on average (7% of the gap). That missed our marks, but beat predicting no change between like cases. Against 24 measured levels of transition metals placed likewise, HSE06 was 0.18 eV off on average (13% of the gap). That passed our check. Against 9 measured levels in insulators, which are less surely assigned, HSE06 gave a value for 7, and was 0.54 eV off on average (8% of the insulator's calculated gap), mostly too low. That missed our marks, but beat predicting no change between like cases. Against 36 measured valence offsets at insulators, HSE06 was 0.73 eV off on average (36% of their size), mostly too low. That missed our marks, but beat predicting no change between like cases. HSE06's isotropic hyperfine couplings were a median of 22% from 9 measured ones. That missed our marks, but beat predicting no change between like cases. For Si₃N₄ on Si(001), the HSE06 barrier for holes from Si into amorphous Si₃N₄, as a mean over its interfaces, is 0.43 eV (23%) under the median of 5 laboratories' measurements. For Si₃N₄ on Si(001), the HSE06 barrier for electrons from the valence edge of Si into amorphous Si₃N₄, as a mean over its interfaces, is 0.20 eV (6%) under one laboratory's measurement. At the nitride's K centre (a dangling bond on Si with three N behind it), HSE06 had the neutral's spin on that Si, as measured, at 6 of 6 sites, and the measured negative U at 2 of 6 sites (with no value at 1). The mean of its two levels was 1.22 eV too low (27% of the gap). This is no independent check. "], "members": [{"member": "2 H", "note": "In HSE06's charge +2 the passivant has left the defect's own atoms, and bonds to N228 and N238. Bare: In HSE06's charge +2 and +1 a neighbouring Si has moved into the vacant site and left its own, which makes another defect. So a level between such a charge and another joins two different defects. Bare: In HSE06's charge 0, −1 and −2 a neighbouring N has moved into the vacant site and left its own, which makes another defect. So a level between such a charge and another joins two different defects. Bare: In HSE06 these atoms have left their sites in the clean stack, by up to 3.8 Å: in charge +2 and +1, N219; in charge 0, −1 and −2, Si110 and N219. The energies and levels of such a charge include that rearrangement. Bare: In HSE06's charge 0, −1 and −2 the defect's rebonding has left Si101 short of a bond, about 5 Å away and 2.3 Å into the Si from interface 1, Si(001) under Si₃N₄. A carrier on such an atom counts as staying at the defect, but the place given and the model of the images don't follow it there. With the passivant: In HSE06's charge +2, +1 and 0 a neighbouring N has moved into the vacant site and left its own, which makes another defect. So a level between such a charge and another joins two different defects. With the passivant: In HSE06 these atoms have left their sites in the clean stack, by up to 3.7 Å: in charge +2, +1 and 0, Si110 and N219. The energies and levels of such a charge include that rearrangement. ", "HSE06": -0.93, "HISS": -0.89, "TASK": -1.56, "r²SCAN": -1.22}, {"member": "4 H", "note": "Bare: In HSE06's charge +2 and +1 a neighbouring Si has moved into the vacant site and left its own, which makes another defect. So a level between such a charge and another joins two different defects. Bare: In HSE06's charge 0, −1 and −2 a neighbouring N has moved into the vacant site and left its own, which makes another defect. So a level between such a charge and another joins two different defects. Bare: In HSE06 these atoms have left their sites in the clean stack, by up to 3.8 Å: in charge +2 and +1, N219; in charge 0, −1 and −2, Si110 and N219. The energies and levels of such a charge include that rearrangement. Bare: In HSE06's charge 0, −1 and −2 the defect's rebonding has left Si101 short of a bond, about 5 Å away and 2.3 Å into the Si from interface 1, Si(001) under Si₃N₄. A carrier on such an atom counts as staying at the defect, but the place given and the model of the images don't follow it there. With the passivant: In HSE06's charge +2 a neighbouring N has moved into the vacant site and left its own, which makes another defect. So a level between such a charge and another joins two different defects. With the passivant: In HSE06 these atoms have left their sites in the clean stack, by up to 3.7 Å: in charge +2, Si110. The energies and levels of such a charge include that rearrangement. ", "HSE06": 0.32, "HISS": 0.41, "TASK": 0.09, "r²SCAN": 0.11}], "agreement": {"margin": 0.05, "HISS against HSE06": {"on_each_member's_sign": {"agree": 2, "disagree": 0}, "on_each_pair's_order": {"agree": 1, "disagree": 0}, "mean_difference": 0.065, "mean_absolute_difference_as_percent_of_the_mean_size": 10.4, "mean_absolute_difference_in_changes_between_members_as_percent_of_their_mean_size": 4.0}, "TASK against HSE06": {"on_each_member's_sign": {"agree": 2, "disagree": 0}, "on_each_pair's_order": {"agree": 1, "disagree": 0}, "mean_difference": -0.43, "mean_absolute_difference_as_percent_of_the_mean_size": 68.8, "mean_absolute_difference_in_changes_between_members_as_percent_of_their_mean_size": 32.0}, "r²SCAN against HSE06": {"on_each_member's_sign": {"agree": 2, "disagree": 0}, "on_each_pair's_order": {"agree": 1, "disagree": 0}, "mean_difference": -0.25, "mean_absolute_difference_as_percent_of_the_mean_size": 40.0, "mean_absolute_difference_in_changes_between_members_as_percent_of_their_mean_size": 6.4}}}]}